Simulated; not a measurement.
{"formula": "Ni(SO4)2", "space_group": "C2/m", "property": "Bader charges", "method": {"name": "r²SCAN+U+rVV10 (U = 2.4 eV on Ni), with Bader's analysis of the density", "program": "our DFT code", "known_error": "In our tests on over 100 crystals, our DFT code's and VASP's mean charges of an element differed by 0.01 e in the median, and by about 0.3 e at most, in perchlorates, where our DFT code's match a calculation with all the electrons."}, "notes": ["Sites are numbered by element in the order of the structure's list, and are given only where an element's atoms differ by 0.05 e or more.", "A Bader charge is not an oxidation state: in a salt it's usually smaller, and in an alloy it also counts how the atoms share the space.", "Our own script averages the atoms' charges, and gives any maximum of the density on a bond between two like atoms of a non-metal or metalloid to those atoms.", "The remaining notes are on the crystal's structure and ground state.", "In our tests on oxides, the gap in r²SCAN with a U missed measured ones by 0.5 eV on average, and was about as often too wide as too narrow.", "r²SCAN+U+rVV10 can choose the wrong magnetic order, or give one to a crystal that really has none."], "caution": "The crystal's structure or ground state is in some doubt; see the notes after the results.", "structure": {"cell": {"a": 9.042, "b": 6.762, "c": 4.443, "beta": 98.87}, "sites": [["Ni", "2a", 0, 0, 0], ["S", "4i", 0.195, 0, 0.6549], ["O", "4i", 0.1707, 0, 0.3143], ["O", "4i", 0.353, 0, 0.7486], ["O", "8j", 0.1108, 0.1691, 0.7772]], "relaxed_in": "r²SCAN+U+rVV10 (U = 2.4 eV on Ni)", "starting_structure": "a calculated one from the Alexandria database"}, "values": {"mean_charges_e": {"Ni": 1.56, "S": 4.0, "O": -1.19}, "charges_of_unlike_sites_e": {"O1": -1.22, "O2": -1.23, "O3": -1.16}, "mean_basin_volumes_Å3": {"Ni": 7.4, "S": 3.6, "O": 14.8}}, "ground_state": {"method": "r²SCAN+U+rVV10", "program": "our DFT code", "energy_above_hull_meV_per_atom": 189, "magnetic_order": "ferrimagnetic", "kind_of_order_is_decided_in_this_method": false}, "notes_on_the_results": {"notes": ["The remaining notes are on the crystal's structure and ground state.", "The crystal's relaxation moved far from the starting structure.", "The magnetic order is undecided, since the lowest states are too close to rank with confidence."]}, "run_times": {"this_property": ["Our DFT code, r²SCAN+U+rVV10 single point with Bader charges (11 atoms, 288 k-points, spin-polarised): 33 s on 16 vCPUs (AMD EPYC)."]}}